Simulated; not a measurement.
{"formula": "LaGeBO5", "space_group": "P3_1", "property": "lattice thermal conductivity", "of": {"temperature_K": 600}, "method": {"name": "the phonons' Boltzmann equation with three-phonon, four-phonon and isotope scattering, and wave-like tunnelling between branches, on forces from r²SCAN", "program": "The DFT code, phono3py 4.13 and FourPhonon 1.3, with our own scripts for the force constants", "known_error": "In our test of r²SCAN near 300 K on 7 crystals with such strongly damped phonons, it was typically a factor of 1.4 from the measured value, and mostly too low."}, "notes": ["The conductivity is a mean over directions, for the perfect lattice as it is at 0 K, whether or not that survives to this temperature.", "The force constants were fitted to the forces in 92 randomly displaced supercells, with Born charges found by perturbation theory with r²SCAN.", "The strongest bonds set the cubic forces' share, which says little of a loosely held atom.", "The carriers' medians are weighted by the heat that each mode carries, and that of the free path needn't be the product of the other two. These medians follow whichever modes still carry the heat, so more scattering can raise them.", "Branches are counted from the lowest at each wavevector.", "The phonons' mesh has 343 wavevectors, and a listed mode's share of the heat is that of all its equivalent wavevectors together. The modes nearest Γ also stand for the longer waves that the mesh misses, so their shares, and those of the lowest frequencies, depend on the mesh. The four-phonon rates are sampled at random, so the lifetime and share of a mode that is scattered mostly that way can be far off.", "Tunnelling between branches is in the conductivity, and is left out of the shares of the heat and of the medians.", "The grains' walls are taken to scatter every phonon. The values by axis within one grain have the bulk crystal's tunnelling.", "An element's sites are numbered in the order in which the structure lists them.", "Wavevectors q are in the reciprocal axes of the conventional cell.", "The remaining notes are on the crystal's structure and ground state.", "The gap in r²SCAN is typically 20 to 30% too narrow, by our tests."], "caution": "Some of these results are doubtful; see the notes after them.", "structure": {"cell": {"a": 7.016, "c": 6.866}, "sites": [["La", "3a", 0.0017, 0.412, 0], ["Ge", "3a", 0.4207, 0.006, 0.167], ["B", "3a", 0.0144, 0.8992, 0.9736], ["O", "3a", 0.0137, 0.0571, 0.11], ["O", "3a", 0.1394, 0.6126, 0.6728], ["O", "3a", 0.1549, 0.3479, 0.3452], ["O", "3a", 0.3266, 0.1419, 0.3257], ["O", "3a", 0.5478, 0.3897, 0.6564]], "relaxed_in": "r²SCAN", "starting_structure": "a measured one from the Crystallography Open Database"}, "values": {"conductivity_W_per_m_K": 2.1, "conductivity_by_axis_W_per_m_K": {"a": 1.6, "b": 1.6, "c": 3.1}, "isotopically_pure_conductivity_W_per_m_K": 2.2, "conductivity_in_100_nm_grains_W_per_m_K": 1.9, "conductivity_by_axis_within_one_100_nm_grain_W_per_m_K": {"a": 1.4, "b": 1.4, "c": 2.9}, "frequency_below_which_heat_is_carried_in_100_nm_grains_cm-1": {"50%": 66, "90%": 633}, "percent_of_heat_by_the_lowest_three_branches_in_100_nm_grains": 57, "lattice_thermal_diffusivity_mm2_per_s": 0.72, "isochoric_heat_capacity_MJ_per_m3_K": 2.98, "heat_carriers": {"median_free_path_nm": 11, "median_speed_km_per_s": 3.2, "median_lifetime_ps": 3.4, "percent_of_heat_capacity_that_carries_half_the_heat": 0.54}, "frequency_below_which_heat_is_carried_cm-1": {"50%": 59, "90%": 582}, "percent_of_heat_by_frequency_cm-1": {"0 to 100": 67, "100 to 200": 9, "200 to 300": 5, "300 to 400": 4, "400 to 500": 3, "500 to 600": 3, "600 to 700": 6, "over 700": 4}, "percent_of_heat_by_branch": {"1": 25, "2": 26, "3": 13, "4": 1, "5": 1, "6": 1, "7 to 72": 32}, "modes_that_carry_the_most_heat": [{"branch": 1, "at": "q = (1/7, 0, 0)", "equivalent_wavevectors": 6, "frequency_cm-1": 27, "speed_km_per_s": 3.3, "lifetime_ps": 20, "percent_of_heat": 7.3}, {"branch": 2, "at": "q = (1/7, 0, 0)", "equivalent_wavevectors": 6, "frequency_cm-1": 27, "speed_km_per_s": 3.4, "lifetime_ps": 18, "percent_of_heat": 6.7}, {"branch": 3, "at": "q = (1/7, 0, 0)", "equivalent_wavevectors": 6, "frequency_cm-1": 48, "speed_km_per_s": 5.5, "lifetime_ps": 4.8, "percent_of_heat": 4.8}, {"branch": 1, "at": "q = (0, 1/7, 1/7)", "equivalent_wavevectors": 6, "frequency_cm-1": 34, "speed_km_per_s": 3.1, "lifetime_ps": 13, "percent_of_heat": 3.5}, {"branch": 2, "at": "q = (0, 0, 1/7)", "equivalent_wavevectors": 2, "frequency_cm-1": 24, "speed_km_per_s": 3.3, "lifetime_ps": 30, "percent_of_heat": 3.3}, {"branch": 3, "at": "q = (1/7, 0, 1/7)", "equivalent_wavevectors": 6, "frequency_cm-1": 66, "speed_km_per_s": 5.6, "lifetime_ps": 3.5, "percent_of_heat": 3.0}, {"branch": 2, "at": "q = (1/7, 0, 1/7)", "equivalent_wavevectors": 6, "frequency_cm-1": 39, "speed_km_per_s": 3.5, "lifetime_ps": 7.3, "percent_of_heat": 2.5}, {"branch": 2, "at": "q = (0, 1/7, 1/7)", "equivalent_wavevectors": 6, "frequency_cm-1": 38, "speed_km_per_s": 3.4, "lifetime_ps": 7.3, "percent_of_heat": 2.3}], "heat_capacity_weighted_anharmonic_linewidth_percent_of_frequency": 4.4, "cubic_forces_at_classical_thermal_displacements_percent_of_harmonic": 19, "four_phonon_percent_of_heat_carrying_phonons_scattering": 16, "tunnelling_percent_of_conductivity": 35}, "ground_state": {"method": "r²SCAN", "program": "dft", "energy_above_hull_meV_per_atom": 0, "magnetic_order": "none"}, "notes_on_the_results": {"notes": ["The conductivity would be 14% higher without four-phonon scattering, and unchanged in the relaxation-time approximation.", "Our own correction for the longest sound waves, which phono3py's mesh samples poorly, gives 11% of the conductivity.", "Tunnelling isn't calculated again for the mean values without four-phonon scattering, with one isotope of each element and in grains, but is held at 0.75 W/(m K).", "By the fitted force constants, the lowest optical mode at Γ is 88 cm⁻¹, moving the atoms mostly perpendicular to c, with 74% of its kinetic energy on La and 20% on O (13% on O1); and the lowest mode of the waves that double the cell, at A, is 61 cm⁻¹, moving the atoms mostly perpendicular to c, with 54% of its kinetic energy on La, 23% on O and 21% on Ge.", "At 600 K its phonons are strongly damped. Heat then also shifts their frequencies, which is left out, and can change the value by a third or more.", "A separate calculation of its harmonic spectrum, by frozen waves, found no imaginary mode at its own wavevectors."]}, "run_times": {"this_property": ["Drawing of randomly displaced supercells: 6 s on 4 vCPUs (Intel Xeon).", "r²SCAN single point, 78 runs: from 11 s (120 atoms, 2 k-points) to 40 s (120 atoms, 2×2×2 k-mesh) on 16 vCPUs (AMD EPYC), summing to 23 min.", "r²SCAN single point, 18 runs: from 18 s (72 atoms, 2 k-points) to 33 s (72 atoms, 4 k-points) on 4 vCPUs (AMD EPYC), summing to 8.0 min.", "r²SCAN DFPT permittivity and Born charges with their ground state (24 atoms, 4×4×4 k-mesh, further k-points of its own for the field's response): 17 s on 16 vCPUs (AMD EPYC).", "phono3py and FourPhonon, phonon Boltzmann transport with three-phonon scattering and randomly sampled four-phonon processes, after a fit of force constants to given forces (24 atoms, 343 three-phonon q-points): 11 min on 16 vCPUs (AMD EPYC).", "Together these used 9.7 vCPU-hours."]}}